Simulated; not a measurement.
{"formula": "Na2MnV2Se6", "space_group": "C2/m", "property": "electric field gradients and quadrupole couplings", "method": {"name": "r²SCAN", "program": "dft", "known_error": "In our tests on 74 crystals, none a known magnet or with a U, 83 quadrupole couplings lay typically 10% from the measured ones, but small ones can be far off, and in four salts with nearly degenerate d orbitals Fe's Mössbauer splittings were mostly 1.6 to 3 times too large."}, "notes": ["The gradients are for atoms at rest. Vzz is the tensor's principal value of largest size. A coupling is the size of eQVzz/h, for the isotope's tabulated quadrupole moment Q (Stone, IAEA, INDC(NDS)-0833, 2021). A site's number counts its element's sites in the structure's order.", "The gradients are those of the magnetic state, whose order, uneven filling of the orbitals or slight distortion can give a site a gradient or an asymmetry that the structure's symmetry forbids. Where it makes a site's atoms differ, the largest is given. An NQR line leaves out the hyperfine field of that order, which would split it.", "The remaining notes are on the crystal's structure and ground state.", "r²SCAN can give a metal moments that are too large, or that the real one lacks, and can choose the wrong order."], "caution": "Some of these results are doubtful; see the notes after them.", "structure": {"cell": {"a": 6.436, "b": 10.908, "c": 7.246, "beta": 105.65}, "sites": [["Na", "4g", 0, 0.1763, 0], ["Mn", "2c", 0, 0, 0.5], ["V", "4h", 0, 0.3487, 0.5], ["Se", "4i", 0.2662, 0, 0.2849], ["Se", "8j", 0.2202, 0.167, 0.6961]], "relaxed_in": "r²SCAN", "starting_structure": "a calculated one from the Alexandria database"}, "values": {"sites": {"Na": {"Vzz_1e21_V_per_m2": -0.55, "asymmetry": 0.38, "Vzz_axis": "at 18° to its shortest bond (to Se)", "isotope": "23Na", "quadrupole_coupling_size_MHz": 1.38, "highest_NQR_line_MHz": 0.706}, "Mn": {"Vzz_1e21_V_per_m2": 2.92, "asymmetry": 0.62, "isotope": "55Mn", "quadrupole_coupling_size_MHz": 23.3, "highest_NQR_line_MHz": 6.58}, "V": {"Vzz_1e21_V_per_m2": -0.67, "asymmetry": 0.56, "isotope": "51V", "quadrupole_coupling_size_MHz": 0.845, "highest_NQR_line_MHz": 0.175}, "Se1": {"Vzz_1e21_V_per_m2": 17.5, "asymmetry": 0.4}, "Se2": {"Vzz_1e21_V_per_m2": 10.2, "asymmetry": 0.67}}}, "ground_state": {"method": "r²SCAN", "program": "dft", "energy_above_hull_meV_per_atom": 0, "magnetic_order": "ferromagnetic", "kind_of_order_is_decided_in_this_method": false}, "notes_on_the_results": {"notes": ["At Mn, V, Se1 and Se2, a coarser mesh of k-points may change the gradient by up to a quarter, or by 0.04 × 10²¹ V/m² where it is small.", "The remaining notes are on the crystal's structure and ground state.", "The magnetic order is undecided, since the lowest states are too close to rank with confidence.", "The ground state's bands, in r²SCAN, touch or overlap only slightly, and that functional can close a real gap."]}, "run_times": {"this_property": ["r²SCAN single point with electric field gradients, 2 runs (11 atoms, spin-polarised): 53 s (384 k-points) and 2.5 min (800 k-points) on 16 vCPUs (Intel Xeon)."]}}